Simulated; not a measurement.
{"formula": "Ca8InSn2", "space_group": "C2/m", "property": "orbital make-up of the electronic states", "method": {"name": "r²SCAN, with Löwdin's projections of the states", "program": "our DFT code", "known_error": "In our tests on 61 crystals, our DFT code and VASP agreed within 0.05 eV on a centre and 1 point on a share nine times in ten, but another choice of orbitals often changes a share by 10 to 60% of itself, and typically moves a centre by 0.1 eV, or by 0.3 for an early metal's d and 0.7 for a metal's p."}, "notes": ["Our DFT code projects the states on free atoms' orbitals, made orthogonal by Löwdin's method, and our own script averages over energy, so counts and shares are approximate.", "A shell's centre is the mean energy of the middle 80% of its filled states, over all its element's atoms, and its marks are the means around their 10% and 90% points. Its count includes its share of the bonds, so a formally empty shell has one too.", "Energies are from the Fermi level, and states are counted down to −17 eV. A shell may have gaps between its marks, so its centre is a mean and needn't be a level. Weight in a distant band can pull a mark far out, and the centre too.", "Densities of states are of both spins, and are converged to about 5%, except beside narrow peaks and in dips. Those at the Fermi level are averaged over about 0.1 eV, so beside a steep edge they take in its tail.", "The rest of the states lies in shells that aren't named, such as most elements' outer s, or in no orbital, as between the atoms. Most metals' empty p shells aren't projected on, so their neighbours' counts and shares take in part of that weight.", "The empty d shell of Ca is projected on for the shares, and not for the counts.", "The d shell of Ca is wide enough to take in part of the neighbours' states, so its weight at the Fermi level can be too high.", "These states are calculated without spin–orbit coupling, which would split In 5p and Sn 5p."], "caution": "The crystal's structure or ground state is in some doubt; see the notes after the results.", "structure": {"cell": {"a": 19.229, "b": 5.352, "c": 7.479, "beta": 107.03}, "sites": [["Ca", "4i", 0.0955, 0, 0.4474], ["Ca", "4i", 0.1614, 0, 0.9511], ["Ca", "4i", 0.2978, 0, 0.7047], ["Ca", "4i", 0.4717, 0, 0.2163], ["In", "2a", 0, 0, 0], ["Sn", "4i", 0.3105, 0, 0.2906]], "relaxed_in": "r²SCAN", "starting_structure": "a calculated one from the Alexandria database"}, "values": {"filled_shells": {"In 5s": {"electrons_per_atom": 1.6, "centre_eV": -5.54, "lower_mark_eV": -5.9, "upper_mark_eV": -3.1}, "In 5p": {"electrons_per_atom": 3.8, "centre_eV": -1.4, "lower_mark_eV": -2.7, "upper_mark_eV": -0.6}, "Sn 5s": {"electrons_per_atom": 1.7, "centre_eV": -7.52, "lower_mark_eV": -7.8, "upper_mark_eV": -5.7}, "Sn 5p": {"electrons_per_atom": 4.4, "centre_eV": -2.09, "lower_mark_eV": -3.2, "upper_mark_eV": -1.2}}, "states_at_the_fermi_level_per_eV_per_atom": 0.45, "mean_states_per_eV_per_atom_in_ranges_from_the_fermi_level": {"−1.5 to 0 eV": 0.51, "−0.3 to 0 eV": 0.44, "0 to 0.3 eV": 0.64, "0 to 1.5 eV": 1.01}, "shares_at_the_fermi_level_percent": {"Ca 3d": 65, "In 5p": 5, "Sn 5p": 4, "Sn 5s": 1, "the rest": 25}, "states_at_the_fermi_level_per_eV_per_atom_of_its_element": {"Ca 3d": 0.41, "In 5s": 0.02, "In 5p": 0.23, "Sn 5s": 0.014, "Sn 5p": 0.1}}, "ground_state": {"method": "r²SCAN", "program": "our DFT code", "energy_above_hull_meV_per_atom": 63, "magnetic_order": "ferromagnetic"}, "notes_on_the_results": {"notes": ["Within 1.5 eV of the Fermi level the density of states, per eV and atom and averaged over about 0.1 eV, is highest (1.36) at +1.05 eV. Within 1.5 eV of the Fermi level it is lowest (0.20) at −0.85 eV.", "The remaining notes are on the crystal's structure and ground state.", "DFT often gives a metal weak moments that the real one lacks, so this one's may not be real."]}, "run_times": {"this_property": ["Our DFT code, r²SCAN single point with density of states, 4 runs (11 atoms, 1,521-point k-mesh for the density of states, spin-polarised): from 2.9 min (245 k-points) to 5.6 min (968 k-points) on 16 vCPUs (AMD EPYC), summing to 17 min.", "Of these, the runs added for the analysis of the shells (methods run: r²SCAN) used 2.2 vCPU-hours.", "Of these, the runs added for the analysis of the Fermi level (methods run: r²SCAN) used 2.4 vCPU-hours.", "A calculation may also rest on runs that weren't added for it."]}}